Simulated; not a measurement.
{"formula": "Bi2CdIrO8", "space_group": "Cmmm", "property": "relaxed structure and formation energy", "method": {"name": "r²SCAN", "program": "The DFT code, and the DFT code for spin–orbit coupling, in r²SCAN's locally collinear form", "known_error": "On oxides and halides in our tests, it missed measured formation enthalpies by 0.07 eV per atom and volumes by 1% on average. Its competing phases and elements may have used any of our builds. Put on one zero, their energies agreed within 0.13 meV per atom in nine of ten, but about one magnetic run in fifty ended in another state."}, "notes": ["The hull is built from a list of measured and predicted phases of these elements, in the same method. Most of those were relaxed by a learned potential and then loosely by DFT, which in a few left the potential's cell as it was.", "In our tests the cohesive energies of 22 transition metals missed by 0.4 eV per atom on average, and a compound carries its elements' errors in proportion.", "Without spin–orbit coupling, which lowers free atoms of Tl, Pb, Bi and Po, the cohesive energy is too high.", "A label such as O1 counts that element's sites, in the structure's order.", "The formation energy is relative to rhombohedral Bi, hcp Cd, fcc Ir and O₂ molecules.", "Our list of phases has no other structure of this formula, so none was compared.", "Without a U, r²SCAN can turn an insulating oxide or halide with moments into a metal.", "The magnetic orders were compared without spin–orbit coupling, which is strong on Ir, and can change which is lowest.", "r²SCAN can give a metal moments that are too large, or that the real one lacks, and can choose the wrong order."], "caution": "Some of these results are doubtful; see the notes after them.", "values": {"formation_energy_eV_per_atom": -0.952, "energy_above_hull_meV_per_atom": 78, "cohesive_energy_eV_per_atom": 3.91, "band_gap_eV": 0.0, "states_at_fermi_level_per_eV_per_atom": 0.1, "unenhanced_sommerfeld_coefficient_mJ_per_K2_per_mol_of_atoms": 0.24, "density_g_per_cm3": 8.8, "volume_Å3_per_atom": 13.37, "magnetic_order": "antiferromagnetic", "kind_of_order_is_decided_in_this_method": true, "net_moment_μB_per_formula_unit": 0.0, "formation_energy_with_spin_orbit_eV_per_atom": -0.881, "band_gap_with_spin_orbit_eV": 0.0, "states_at_fermi_level_with_spin_orbit_per_eV_per_atom": 0.11, "dimensions_of_bonding": 3, "is_polar": false, "nearest_neighbours_Å": {"Ir–O": 1.93, "Bi–O": 2.15, "Cd–O": 2.15}, "neighbours": {"Bi": "6 O (4 at 2.15 and 2 at 2.27 Å) [BiO₆ octahedron, angles 73 to 102°]", "Cd": "6 O (2 at 2.15 and 4 at 2.31 Å)", "Ir": "6 O (2 at 1.93 and 4 at 1.96 Å) [IrO₆ octahedron, angles 80 to 100°]", "O1": "1 Cd at 2.15 Å and 2 Bi at 2.15 Å", "O2": "1 Ir at 1.93 Å and 2 Bi at 2.27 Å", "O3": "1 Ir at 1.96 Å, 1 Bi at 2.15 Å and 1 Cd at 2.31 Å"}, "shortest_distances_of_other_pairs_Å": {"Bi–Bi": 3.43, "Cd–Ir": 3.44, "Bi–Ir": 3.81, "Bi–Cd": 3.82}, "lowest_mixture_of_other_formulas": [{"formula": "BiO2", "space_group": "C2/c", "share_of_atoms": 0.5, "formation_energy_eV_per_atom": -1.1, "structure_is_from": "the Materials Project"}, {"formula": "Cd2Ir2O7", "space_group": "Fd-3m", "share_of_atoms": 0.458, "formation_energy_eV_per_atom": -1.045, "structure_is_from": "OQMD"}, {"formula": "O2", "space_group": "C2/m", "share_of_atoms": 0.042, "formation_energy_eV_per_atom": -0.028, "structure_is_from": "the Materials Project"}], "energy_above_that_mixture_meV_per_atom": 78}, "structure": {"cell": {"a": 6.809, "b": 6.857, "c": 6.872}, "sites": [["Bi", "4k", 0, 0, 0.2508], ["Cd", "2b", 0.5, 0, 0], ["Ir", "2c", 0.5, 0, 0.5], ["O", "4i", 0, 0.187, 0], ["O", "4j", 0, 0.2183, 0.5], ["O", "8o", 0.3141, 0, 0.2819]], "relaxed_in": "r²SCAN", "before_relaxation": {"source": "a calculated one from the Alexandria database", "space_group": "P2/m", "cell": {"a": 4.933, "b": 6.983, "c": 4.96, "beta": 90.3}, "sites": [["Bi", "2i", 0, 0.251, 0], ["Cd", "1g", 0.5, 0, 0.5], ["Ir", "1h", 0.5, 0.5, 0.5], ["O", "2m", 0.2012, 0, 0.1771], ["O", "2n", 0.2486, 0.5, 0.2017], ["O", "4o", 0.2987, 0.2883, 0.6644]]}}, "notes_on_the_results": {"notes": ["DFT reaches this structure both by itself and after a learned potential has taken the relaxation's first steps. No distortion of lower symmetry was looked for, except any that an order of spins or orbitals brings, so the crystal may be unstable against one.", "The values with spin–orbit coupling rest on a further run, with no atom moved and the spins started along c. All the others leave it out. In our tests on four compounds of Pb, formation energies lay 0.12 eV per atom below measured enthalpies on average without the coupling, and 0.03 below with it. The states vary steeply with energy near the Fermi level, so their average can be far from the density at that level itself.", "The states at the Fermi level are averaged over about 0.1 eV. Its bands overlap so little that this average may be what gives it most of them, so they and the Sommerfeld coefficient are only rough.", "The crystal's relaxation began in space group P2/m with 12 atoms in the primitive cell, and ended within 0.03 Å of the higher symmetry of space group Cmmm.", "Through its 6 O, Bi shares edges with 2 Bi, and corners with 4 Cd and 4 Ir. Through its 6 O, Cd shares edges with 2 Ir, and corners with 8 Bi. Through its 6 O, Ir shares edges with 2 Cd, and corners with 8 Bi.", "It has no gap, as the valence and conduction bands overlap, by at least 0.12 eV.", "With spin–orbit coupling it has no gap, as the valence and conduction bands overlap by at least 0.04 eV. Without it there is none, as they overlap by at least 0.12 eV. The two overlaps come from different k-points, so a change in them needn't all be the coupling's.", "With spin–orbit coupling, Ir's spin density can point many ways within each atom, and r²SCAN has no unique form for that. The run with it takes the locally collinear form, which follows the spin's direction at each point. The gap and Ir's spin can depend strongly on that choice, and on the code. The projected form, which is the DFT code's default and takes only the spin along one axis, tends to give narrower gaps, and the multicollinear form wider ones. None is known to be the most accurate. We haven't tested this form's energies or densities of states against another code."]}, "run_times": {"relaxation_and_ground_state": ["The learned potential PET-MAD, first guess at the structure, which DFT may not use (12 atoms): 16 s on 4 vCPUs (AMD EPYC).", "r²SCAN single point, 3 runs (12 atoms): from 8 s (180 k-points, light settings) to 9 s (60 k-points, spin-polarised) on 4 vCPUs (AMD EPYC), summing to 26 s.", "r²SCAN single point, 11 runs (spin-polarised): from 4 s (12 atoms, 180 k-points, light settings) to 10 s (24 atoms, 250 k-points) on 16 vCPUs (AMD EPYC), summing to 69 s.", "r²SCAN relaxation, 4 runs (spin-polarised): from 8 s (12 atoms, 96 k-points, 6 steps) to 34 s (24 atoms, 128 k-points, 8 steps) on 16 vCPUs (AMD EPYC), summing to 76 s.", "r²SCAN single point with band energies, 3 runs (24 atoms, 250 k-points, spin-polarised): from 12 s (bands at 8 k-points) to 27 s (bands at 145 k-points) on 16 vCPUs (AMD EPYC), summing to 55 s.", "r²SCAN single point with band energies (24 atoms, 54 k-points, bands at 14 k-points, with the density of states on a finer mesh, spin-polarised): 22 s on 16 vCPUs (Intel Xeon).", "r²SCAN+SOC single point with band energies (24 atoms, 54 k-points, bands at 14 k-points, with a search for the band edges over many further k-points, with the density of states on a finer mesh): 2.7 min on 16 vCPUs (Intel Xeon).", "Together these used 1.8 vCPU-hours."]}}